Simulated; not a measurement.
{"formula": "TiNbPd2", "space_group": "P4/mmm", "property": "optical response and colour of a metal", "method": {"name": "r²SCAN", "program": "dft", "known_error": "In our tests on 21 metals, its reflectance near 633 nm missed the measured one by 4 percentage points in the median, but by 19 to 28 in copper, TiN and AuAl₂, and in an earlier test by 38 in VN."}, "notes": ["The spectrum is that of independent particles, without local fields or spin–orbit coupling. The free electrons' damping isn't calculated, but taken as 0.1 eV. The transitions between bands are smeared by 0.1 eV, and their lifetimes, which would smooth peaks and dips, are left out.", "A reflectance is a flat surface's at normal incidence, and the colour is that of its mirror reflection in daylight. They and ε are means over polarisations. The film is free-standing and has that mean ε, and the sunlight is AM1.5G. The sphere is far smaller than the wavelength, and a value for a range is a mean over photon energy.", "These are the figures of the magnetic order that is given, and can change much with that order. The plasma energy and colour can be far off if the moments are false.", "The lowest plasmon is taken as the first energy at which ε₁ rises through zero with an ε₂ under 2, or under 5 if that zero is sharp. The strongest peak of energy loss can lie far higher. Over 8 eV ε₁ often grazes zero, so the plasmon can be many eV wide, and another zero could have counted. Its energy hasn't been tested against measurement.", "The remaining notes are on the crystal's structure and ground state.", "r²SCAN can give a metal moments that are too large, or that the real one lacks, and can choose the wrong order."], "caution": "The crystal's structure or ground state is in some doubt; see the notes after the results.", "structure": {"cell": {"a": 2.813, "c": 7.962}, "sites": [["Ti", "1a", 0, 0, 0], ["Nb", "1b", 0, 0, 0.5], ["Pd", "2h", 0.5, 0.5, 0.2414]], "relaxed_in": "r²SCAN", "starting_structure": "a calculated one from the Alexandria database"}, "values": {"unscreened_plasma_energy_of_free_electrons_eV": 5.32, "least_unscreened_plasma_energy_over_polarisations_eV": 4.51, "polarisation_of_plasmon_and_onset": "across c", "lowest_plasmon_eV": 11.53, "interband_onset_eV": null, "reflectance_percent": {"450 nm": 48, "550 nm": 55, "633 nm": 65, "650 nm": 66}, "permittivity_at_633_nm": {"ε1": -11, "ε2": 17}, "interband_ε2": {"0.5 eV": 67, "0.75 eV": 52, "1 eV": 47, "1.25 eV": 45, "1.5 eV": 31, "2 eV": 16, "3 eV": 14, "5 eV": 10}, "plasmonic_quality_−ε1/ε2_at_633_nm": 0.64, "colour_CIELAB": {"L*": 80, "a*": 5, "b*": 8, "C*": 9}, "sunlight_absorbed_by_an_opaque_piece_percent": 34, "daylight_through_a_10_nm_film_percent": 29, "width_of_hyperbolic_range_eV": 0.0, "absorption_of_a_small_sphere_in_water_um2_per_um3": {"400 to 700 nm": 17, "700 to 1350 nm": 3.8}, "mean_interband_ε2_from_800_to_2500_nm": 47}, "ground_state": {"method": "r²SCAN", "program": "dft", "energy_above_hull_meV_per_atom": 69, "magnetic_order": "antiferromagnetic", "kind_of_order_is_decided_in_this_method": false}, "notes_on_the_results": {"notes": ["The free electrons' plasma energy is 5.32 eV (5.7 across c and 4.5 along c). The plasmon is given for light polarised across c, where the crystal conducts best. With the transitions between bands, the lowest plasmon lies at 11.53 eV, where that polarisation's ε₁ rises through zero and ε₂, with the free electrons' part, is 1.6.", "For light polarised across c, the ε₂ of the transitions between bands is already over 1 at 0.3 eV, the lowest energy that is looked at, so no onset is given. A clear window, in which it stays under 1 just above the plasmon, is looked for only where the plasmon lies under 5 eV.", "At 633 nm, by axis, ε is −14 + 19i across c and −4.8 + 13i along c. Depending on the polarisation, it reflects 70% across c and 55% along c, a contrast of 14 points by the unrounded values.", "The absorption of a small sphere of it in water has no strong, clear peak between 0.5 and 5 eV, but rises to 52 μm² per μm³ by 5 eV. The sphere's plasmon needs ε₁ near −3.5 and a small ε₂.", "From 2.33 eV to 4.75 eV, ε₁ is negative for one polarisation and positive for another. But to count as hyperbolic it has to be larger in size than ε₂ in both, and no such range is 0.05 eV wide. Within that stretch it comes nearest at 4.23 eV, where ε is −4.0 + 14i across c and 4.1 + 14i along c.", "The remaining notes are on the crystal's structure and ground state.", "The magnetic order is undecided, since the lowest states are too close to rank with confidence."]}, "run_times": {"this_property": ["r²SCAN single point with independent-particle optics (8 atoms, 1,728 k-points, 432-point k-mesh for the optics, 142 bands, k·p interpolation between the k-points, spin-polarised): 79 s on 16 vCPUs (AMD EPYC)."]}}